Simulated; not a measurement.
{"film": "amorphous InGaZnO₄ of low density (5.53 g/cm³)", "defect": "one added H", "method": "Plane-wave PAW DFT in VASP 6.6.1, with the potentials In_d, Ga_d_GW, Zn, O and H, at 450 eV, in a periodic amorphous cell of about 72 metal atoms, made self-consistent at the one k-point (¼, ¼, ¼). Each run begins with a rough one in PBEsol, which in a charged cell gives a BRMIX warning, as it starts from neutral atoms. Every run is a single point at a structure that r²SCAN relaxed in our DFT code, in a cell that a learned potential had quenched. A defect's structure is a minimum from a search about one site. It needn't be the lowest there, nor its charge the stable one. The cell has one defect for about 100 O, and a uniform background cancels any charge. Its O are matched to the perfect film's by the least movement, which also names any vacant site, and a distance from the defect is from the nearest of that site and its H. r²SCAN and LAK are meta-GGAs, and HSE06 is a screened hybrid. A shift is a core electron's binding energy, as XPS sees it, less its element's mean in the perfect cell. An initial-state shift has no hole, and is that of the depth of r²SCAN's 1s level, for the metals too. A shift with the hole comes from the cost in total energy of taking an electron from one atom's O 1s, In 3d, Ga 2p or Zn 2p shell and out of the cell, while the valence electrons relax, without spin, and the atoms and the other core electrons are held. That cost less the 1s level's depth is set against its mean over eight O, or two atoms of that metal, drawn at random from the perfect cell, and the difference is added to the initial-state shift. A defect's cell is aligned with the perfect one on the levels of the half of the atoms that lie furthest from the defect. The atoms described are any hydroxyl's O, the nearest metal to any H on metal and, where electrons are trapped, the nearby metal or pair of metals whose spheres gain most s electrons in r²SCAN. Beside an H, those must also match the metals that hold the electrons in our DFT code. If that leaves no O or no metal, the most changed one is added, which is that within 4 Å whose 1s level the defect moves most, up or down. In, Ga and Zn count as bonded to O within 2.65, 2.35 and 2.5 Å, and to H within 2.45, 2.2 and 2.25, and H to O within 1.3.", "film's_making": "The film is modelled by 8 cubic, periodic and stoichiometric cells of 168 atoms, with no surface and no hydrogen of their own. A learned potential cooled each from a melt, at 10 K/ps from 1,900 to 700 K, in a swollen box that it then released, which left it less dense, with wider voids. r²SCAN relaxed the cells to zero pressure, though a cube keeps a shear stress of about 1 GPa, and aged them: it put a vacancy (neutral, and +2) or a proton at each O, or a hydride beside each metal atom, relaxed, undid that and relaxed again, and kept any form that was over 0.04 eV lower with no O–O or metal–metal bond. A wider search can still find lower ones. A sputtered or ALD film isn't made so, and its structure may differ.", "known_errors": "An initial-state shift can have the wrong sign beside a defect: in our first 450 or so defects, r²SCAN's hole added 0.4 to 1.0 eV at a hydroxyl, and took 0.3 to 1.0 eV from a metal with trapped electrons, 0.2 ± 0.1 from a hydride's metal and 0.1 ± 0.2 from an O beside a vacancy. Beside a charged defect that was alone, with no free carriers, the shifts would be roughly 0.2 eV higher for each positive charge and lower for each negative one, which can be 100% of them, and that isn't added. The few drawn atoms leave the zero of the shifts with a hole unsure by about 0.04 eV, or 8% of a shift of 0.5 eV. In five defects' cells, a cutoff of 600 eV or four k-points moved r²SCAN's shifts by at most 0.01 eV, or 2% of their mean size. Between gases, such shifts were within about 5% of those of PySCF with all electrons, though each metal had only two or three gases. No larger cell was tried, and no second code has repeated a film.", "lab_check": "Against hydroxyls' measured O 1s shifts in eight crystalline hydroxides and oxyhydroxides, r²SCAN's were 14% (0.16 eV) off on average, mostly too small, which passes our bar of 25%. LAK's and HSE06's were 12% off. In amorphous InGaZnO₄, ZnGa₂O₄ and ZnAl₂O₄, seven separations of O 1s from a metal's line, less the same in that metal's own oxide, were 92% (0.23 eV) off in r²SCAN, which misses that bar, though the sources themselves scatter by 0.1 to 0.3 eV. The shifts of metal–metal bonds in GaSe and InSe had the right sign and were 33% too small, but are too few for a test. No shift at a vacancy or a hydride was checked.", "series": "XPS shifts: added H atoms in amorphous InGaZnO₄ of low density (5.53 g/cm³)", "cell": {"name": "cell 4, site 130", "atoms_with_no_defect": "In24 Ga24 Zn24 O96", "side_Å": 13.16, "film's_density_g/cm³": 5.53}, "charge": "−1", "hydrogen_is": "H on metal", "atoms_within_4_Å_of_the_defect_or_described_below,_by_their_numbers_in_this_cell,_xyz_in_Å": "H 168: 0.00 0.00 0.00; Ga 39: -0.95 -1.16 0.44; O 82: 1.82 1.35 -0.24; O 97: 0.78 0.28 2.28; In 14: 1.28 -1.06 -1.81; O 137: -0.79 -1.97 -1.33; In 19: 0.03 2.16 -1.32; Zn 62: 1.61 -1.33 1.59; Ga 38: 1.20 1.85 1.45; O 130: -2.08 1.16 -1.19; O 117: 0.18 0.47 -2.66; O 162: -0.02 -2.43 1.41; Zn 70: -1.63 -0.35 -2.33; O 73: -2.63 -0.72 0.90; O 153: -0.13 2.87 0.69; O 158: 2.35 -1.89 -0.21; In 4: -3.51 1.20 0.72; O 126: 3.28 0.11 -1.96; Ga 40: 3.01 1.89 -1.52; O 106: -2.44 1.96 2.39", "about_this_form": ["This form came from a search for H on metal, which usually isn't the lowest at this charge: in r²SCAN a hydroxyl beside a metal–metal bond is often lower."], "atoms": [{"line": "O 1s of atom 97", "is": "the most changed O within 4 Å", "neighbours_(and_how_many_O_each_metal_has)": "Ga at 1.83 Å (4 O), Zn at 1.93 Å (4 O), Zn at 1.94 Å (4 O)", "from_the_defect_Å": 2.43, "in_the_perfect_film": "Ga at 1.91 Å (4 O), Ga at 1.92 Å (4 O), Zn at 2.06 Å (4 O), Zn at 2.16 Å (4 O)", "moved_from_there_Å": 0.67, "initial-state_shift_in_r²SCAN_eV": -0.7, "of_which_the_change_from_the_perfect_film_eV": -1.33, "shift_with_the_hole_eV": {"r²SCAN": -0.63, "LAK": -0.64, "HSE06": -0.68}}, {"line": "Ga 2p of atom 39", "is": "the nearest metal to an H on metal", "neighbours": "O at 1.80, 1.85 and 1.96 Å; H at 1.56 Å; nearest metal Zn at 2.81 Å", "from_the_defect_Å": 1.56, "in_the_perfect_film": "O at 1.78, 1.88, 1.91 and 1.92 Å; nearest metal Zn at 2.74 Å", "moved_from_there_Å": 0.44, "initial-state_shift_in_r²SCAN_eV": -0.23, "of_which_the_change_from_the_perfect_film_eV": -0.56, "shift_with_the_hole_eV": {"r²SCAN": -0.43, "LAK": -0.43, "HSE06": -0.47}}], "other_atoms_within_4_Å": {"columns": "the atom (and its neighbours), its distance from the defect in Å, its initial-state shift in r²SCAN, and the change in that from the perfect film, in eV", "rows": ["O 82 (InGa2, was In2Ga2) 2.28 -0.34 -0.40", "In 14 (5 O, was 6 O) 2.46 0.26 0.12", "O 137 (InGaZn2) 2.50 0.14 -0.40", "In 19 (6 O) 2.53 0.21 0.03", "Zn 62 (4 O) 2.62 0.18 -0.50", "Ga 38 (4 O) 2.64 -0.29 -0.51", "O 130 (In2GaZn) 2.66 -0.08 -0.10", "O 117 (In2Zn2) 2.71 0.14 0.13", "O 162 (InGaZn, was InGaZn2) 2.81 -0.28 -0.46", "Zn 70 (4 O) 2.87 0.13 0.10", "O 73 (InGaZn) 2.87 -0.31 -0.17", "O 153 (InGaZn) 2.95 -0.36 -0.11", "O 158 (InZn3) 3.02 0.54 -0.02", "In 4 (6 O) 3.78 0.18 0.00", "O 126 (In2GaZn) 3.82 0.15 -0.14", "Ga 40 (4 O) 3.87 0.17 -0.21", "O 106 (InGaZn) 3.94 -0.14 0.04"]}, "initial-state_shifts_in_r²SCAN_of_the_cell's_96_O": {"mean_change_from_the_perfect_film_of_the_11_within_4_Å_eV": -0.27, "greatest_eV": {"here": 0.87, "at_the_same_sites_in_the_perfect_film": 0.95}, "number_over_+0.8_eV": {"here": 4, "at_the_same_sites_in_the_perfect_film": 4}}, "rough_addition_to_the_shifts_beside_the_defect_if_it_were_alone,_with_no_background_or_free_carriers,_as_a_point_charge_in_the_film's_calculated_static_permittivity_eV": -0.23, "mean_seconds_for_one_hole_on_16_vCPUs,_with_the_last_two_starting_from_r²SCAN's_orbitals": {"the start in PBEsol": 264, "r²SCAN": 421, "LAK": 506, "HSE06": 2480}, "run_times": ["r²SCAN ground state, with core levels and field gradients, in VASP, 2 runs (168 to 169 atoms): 605 to 694 s each on 16 vCPUs (AMD EPYC).", "single points with a core hole in r²SCAN, then LAK, then HSE06, in VASP, 2 runs (169 atoms): 3,068 to 4,279 s each on 16 vCPUs (AMD EPYC, Intel Xeon).", "LAK ground state, with core levels and field gradients, in VASP (169 atoms): 1,044 s on 16 vCPUs (AMD EPYC).", "HSE06 ground state, with core levels and field gradients, in VASP (169 atoms): 2,755 s on 16 vCPUs (Intel Xeon)."]}